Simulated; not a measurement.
{"formula": "RbTlAl2Cl8", "space_group": "R-3", "property": "relaxed structure and formation energy", "method": {"name": "r²SCAN+rVV10", "program": "our DFT code"}, "notes": ["The values with spin–orbit coupling rest on a further run, with no atom moved. All the others leave it out. In our tests on six compounds, our DFT code and VASP differed by 0.01 eV per atom on average in the coupling's effect on the formation energy.", "The hull is built from a list of measured and predicted phases of these elements, in the same method. Most of those were relaxed by a learned potential and then loosely by DFT, which in a few left the potential's cell as it was.", "Without spin–orbit coupling, which lowers free atoms of Tl, Pb, Bi and Po, the cohesive energy is too high.", "A label such as Cl1 counts that element's sites, in the structure's order.", "The formation energy is relative to bcc Rb, hcp Tl, fcc Al and Cl₂ molecules.", "Our list of phases has no other structure of this formula, so none was compared.", "Without spin–orbit coupling, the gap in r²SCAN+rVV10 of a halide of Tl or Pb is typically about 10% too narrow.", "With spin–orbit coupling a gap in r²SCAN+rVV10 is usually too narrow, so it needn't be nearer the real one than the gap without."], "structure": {"cell": {"a": 6.693, "c": 26.798}, "sites": [["Rb", "3a", 0, 0, 0], ["Tl", "3b", 0, 0, 0.5], ["Al", "6c", 0, 0, 0.2588], ["Cl", "6c", 0, 0, 0.3387], ["Cl", "18f", 0.0011, 0.4094, 0.4349]], "relaxed_in": "r²SCAN+rVV10", "before_relaxation": {"source": "a calculated one from the Alexandria database", "space_group": "R-3", "cell": {"a": 6.859, "c": 28.94}, "sites": [["Rb", "3a", 0, 0, 0], ["Tl", "3b", 0, 0, 0.5], ["Al", "6c", 0, 0, 0.2573], ["Cl", "6c", 0, 0, 0.3314], ["Cl", "18f", 0.0113, 0.4014, 0.4343]]}}, "values": {"formation_energy_eV_per_atom": -1.896, "energy_above_hull_meV_per_atom": 10, "cohesive_energy_eV_per_atom": 3.66, "band_gap_eV": 5.25, "gap_is_direct": false, "least_direct_gap_eV": 5.29, "density_g_per_cm3": 3.01, "volume_Å3_per_atom": 28.88, "magnetic_order": "none", "formation_energy_with_spin_orbit_eV_per_atom": -1.879, "band_gap_with_spin_orbit_eV": 4.84, "least_direct_gap_with_spin_orbit_eV": 4.87, "dimensions_of_bonding": 3, "is_polar": false, "nearest_neighbours_Å": {"Al–Cl": 2.14, "Tl–Cl": 3.24, "Rb–Cl": 3.4}, "neighbours": {"Rb": "12 Cl (6 at 3.40 and 6 at 3.87 Å) [distorted RbCl₁₂ cuboctahedron]", "Tl": "6 Cl at 3.24 Å [TlCl₆ octahedron, angles 86 to 94°]", "Al": "4 Cl (1 at 2.14 and 3 at 2.15 Å) [AlCl₄ tetrahedron]", "Cl1": "1 Al at 2.14 Å and 3 Rb at 3.87 Å", "Cl2": "1 Al at 2.15 Å, 1 Tl at 3.24 Å and 1 Rb at 3.40 Å"}, "lowest_mixture_of_other_formulas": [{"formula": "RbAlCl4", "space_group": "P2_1/c", "share_of_atoms": 0.5, "formation_energy_eV_per_atom": -2.105, "structure_is_by_analogy": true}, {"formula": "TlAlCl4", "space_group": "P2_1/c", "share_of_atoms": 0.5, "formation_energy_eV_per_atom": -1.705, "structure_is_by_analogy": true}], "energy_above_that_mixture_meV_per_atom": 10}, "notes_on_the_results": {"notes": ["DFT reaches this structure both by itself and after a learned potential has taken the relaxation's first steps. No distortion of lower symmetry was looked for, except any that an order of spins or orbitals brings, so the crystal may be unstable against one.", "Through its 6 Cl, Tl shares corners with 6 Al. Through its 4 Cl, Al shares corners with 3 Tl. That count leaves out Rb.", "No moments survive from a start with parallel spins.", "The band gap is indirect, from a point near k = (0.15, 0.05, 0.13) to the zone-boundary point k = (0, 0, 1.5). The least direct gap lies at the zone-boundary point k = (0, 0, 1.5). Here k is in the reciprocal axes of the conventional cell."], "on_the_method": {"known_error": "On compounds with a large volume per atom in our tests, it missed measured formation enthalpies by 0.06 eV per atom and volumes by 1.7% on average. Its competing phases and elements may have used any of our builds. Put on one zero, their energies agreed within 0.13 meV per atom in nine of ten, but about one magnetic run in fifty ended in another state."}}, "run_times": {"relaxation_and_ground_state": ["The learned potential PET-MAD, first guess at the structure, which DFT may not use (12 atoms): 12 s on 4 vCPUs (AMD EPYC).", "Our DFT code, r²SCAN+rVV10 single point, 3 runs (12 atoms): from 10 s (25 k-points) to 19 s (32 k-points, spin-polarised) on 4 vCPUs (Intel Xeon), summing to 45 s.", "Our DFT code, r²SCAN+rVV10 relaxation, 3 runs (12 atoms): from 8 s (25 k-points, 6 steps) to 21 s (196 k-points, 2 steps) on 16 vCPUs (Intel Xeon), summing to 41 s.", "Our DFT code, r²SCAN+rVV10 relaxation (12 atoms, 25 k-points, 2 steps): 9 s on 4 vCPUs (Intel Xeon).", "Our DFT code, r²SCAN+rVV10 single point with band energies (12 atoms, 32 k-points, bands at 51 k-points): 12 s on 16 vCPUs (Intel Xeon).", "Our DFT code, r²SCAN+rVV10 single point with band energies, 2 runs (12 atoms, 32 k-points): 12 s (bands at 15 k-points) and 15 s (bands at 18 k-points) on 4 vCPUs (Intel Xeon).", "Our DFT code, r²SCAN+rVV10+SOC single point with band energies, 2 runs (12 atoms, 25 k-points): 11 s (with a search for the band edges over many further k-points) and 12 s (bands at 11 k-points) on 16 vCPUs (Intel Xeon).", "Together these used 26 vCPU-minutes."]}}